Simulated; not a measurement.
{"formula": "NaCdScF6", "space_group": "P4_2nm", "property": "Bader charges", "method": {"name": "r²SCAN, with Bader's analysis of the density", "program": "our DFT code", "known_error": "In our tests on over 100 crystals, our DFT code's and VASP's mean charges of an element differed by 0.01 e in the median, and by about 0.3 e at most, in perchlorates, where our DFT code's match a calculation with all the electrons."}, "notes": ["A Bader charge is not an oxidation state: in a salt it's usually smaller, and in an alloy it also counts how the atoms share the space.", "Our own script averages the atoms' charges, and gives any maximum of the density on a bond between two like atoms of a non-metal or metalloid to those atoms.", "The remaining notes are on the crystal's structure and ground state.", "The gap of a halide in r²SCAN is typically 25 to 35% too narrow, by our tests."], "values": {"mean_charges_e": {"Na": 0.91, "Cd": 1.53, "Sc": 2.26, "F": -0.78}, "mean_basin_volumes_Å3": {"Na": 8.1, "Cd": 14.6, "Sc": 8.2, "F": 16.1}}, "structure": {"cell": {"a": 5.025, "c": 10.109}, "sites": [["Na", "2a", 0, 0, 0], ["Cd", "2a", 0, 0, 0.3309], ["Sc", "2a", 0, 0, 0.6656], ["F", "4c", 0.185, 0.185, 0.5128], ["F", "4c", 0.1902, 0.1902, 0.8146], ["F", "4c", 0.2154, 0.2154, 0.1697]], "relaxed_in": "r²SCAN", "starting_structure": "a calculated one from the Alexandria database"}, "ground_state": {"method": "r²SCAN", "program": "our DFT code", "energy_above_hull_meV_per_atom": 20, "magnetic_order": "none"}, "run_times": {"this_property": ["Our DFT code, r²SCAN single point with Bader charges (18 atoms, 144 k-points): 35 s on 4 vCPUs (Intel Xeon)."]}}